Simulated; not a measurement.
{"formula": "CoPtCu", "space_group": "P4/nmm", "property": "plasma frequency and Fermi velocity", "method": {"name": "r²SCAN", "program": "The DFT code and BoltzTraP2 26.3.1", "known_error": "In our tests on 28 metals, its plasma frequencies missed the measured ones by 13% in the median and were mostly too high, most of all in the magnets Fe and FeSn, at 1.7 and 2.6 times the measured."}, "notes": ["BoltzTraP2 interpolated the bands from 255 irreducible k-points. The sums over the Fermi surface are at 300 K, without spin–orbit coupling. The plasma frequency is Drude's, unscreened. All electrons are taken to have one mean free path λ, which isn't calculated. Correlations that make electrons heavier are left out.", "These are the figures of the magnetic order that is given, and can change much with that order.", "The remaining notes are on the crystal's structure and ground state.", "r²SCAN puts the magnetic metals Cr, Fe and Co too low in energy beside many of their compounds, so one that has been made can seem unstable, most of all where that element is among its competing phases.", "r²SCAN can give a metal moments that are too large, or that the real one lacks, and can choose the wrong order."], "structure": {"origin_choice": 2, "cell": {"a": 2.691, "c": 10.488}, "sites": [["Co", "2c", 0.25, 0.25, 0.0752], ["Pt", "2c", 0.25, 0.25, 0.7526], ["Cu", "2c", 0.25, 0.25, 0.423]], "relaxed_in": "r²SCAN", "starting_structure": "a calculated one from the Alexandria database"}, "values": {"plasma_frequency_eV": 6.6, "rms_fermi_velocity_1e5_m_per_s": 6.32, "resistivity_times_mean_free_path_1e-16_ohm_m2": 8.18, "lowest_plasma_frequency_eV": 5.86, "highest_plasma_frequency_eV": 6.94, "resistivity_times_mean_free_path_along_best_axis_1e-16_ohm_m2": 6.89, "resistivity_times_mean_free_path_along_worst_axis_1e-16_ohm_m2": 13.0, "spin_polarisation_of_current_percent": 45}, "ground_state": {"method": "r²SCAN", "program": "dft", "energy_above_hull_meV_per_atom": 60, "magnetic_order": "ferromagnetic"}, "notes_on_the_results": {"notes": ["The plasma frequency is 6.94 eV in the ab plane and 5.86 along c, with a root mean square of 6.60.", "The resistivity times λ is 6.89 × 10⁻¹⁶ Ω m² in the ab plane and 13.0 along c, with a harmonic mean of 8.18.", "The mean plasma frequency is 5.61 eV for the majority spin and 3.47 eV for the minority spin, which add in squares. In these sums the two spins have 0.15 and 0.37 states per eV and atom, with root-mean-square velocities of 9.93 and 3.96 × 10⁵ m/s. With one relaxation time, the current's spin polarisation is 45%, in favour of the majority spin."]}, "run_times": {"this_property": ["r²SCAN single point with band energies (6 atoms, 1,296 k-points, bands at 98 k-points, spin-polarised): 38 s on 4 vCPUs (AMD EPYC).", "r²SCAN single point with band energies, 2 runs (6 atoms, 1,296 k-points, spin-polarised): 13 s (bands at 255 k-points) and 21 s (bands at 320 k-points) on 16 vCPUs (AMD EPYC).", "BoltzTraP2, band interpolation and Boltzmann transport, 2 runs (6 atoms, 18 bands): 30 s (255 irreducible k-points) and 34 s (98 irreducible k-points) on 4 vCPUs (AMD EPYC).", "Together these used 16 vCPU-minutes."]}}